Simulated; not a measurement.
{"formula": "Ba2Mn3O8", "space_group": "C2/m", "property": "a calculation that gave no result", "of": {"calculation": "magnetocrystalline anisotropy", "settings": {"functional": "r2SCAN", "self-consistent": false}}, "method": {"name": "magnetocrystalline anisotropy, for the crystal as relaxed in r²SCAN+U (U = 1.7 eV on Mn)", "program": "dft"}, "notes": ["The remaining notes are on the crystal's structure and ground state.", "In our tests on oxides, the gap in r²SCAN with a U missed measured ones by 0.5 eV on average, and was about as often too wide as too narrow.", "r²SCAN+U can choose the wrong magnetic order, or give one to a crystal that really has none."], "structure": {"cell": {"a": 12.354, "b": 5.956, "c": 5.084, "beta": 109.05}, "sites": [["Ba", "4i", 0.2795, 0, 0.8229], ["Mn", "2a", 0, 0, 0], ["Mn", "4h", 0, 0.2563, 0.5], ["O", "4i", 0.0861, 0, 0.394], ["O", "4i", 0.4056, 0, 0.5196], ["O", "8j", 0.0851, 0.2185, 0.8796]], "relaxed_in": "r²SCAN+U (U = 1.7 eV on Mn)", "starting_structure": "a calculated one from the Open Quantum Materials Database"}, "ground_state": {"method": "r²SCAN+U", "program": "dft", "energy_above_hull_meV_per_atom": 70, "magnetic_order": "antiferromagnetic"}, "notes_on_the_results": {"notes": ["The anisotropy is not settled, since the spins' response to spin–orbit coupling comes out unstable. An unstable response may be the method's fault, or the calculated collinear order may be no minimum."]}, "run_times": {"this_calculation": ["r²SCAN single point with force-theorem magnetic anisotropy, stopped by an error, 3 runs (26 atoms, 30 k-points, spin-polarised): 55 to 82 s each on 16 vCPUs (AMD EPYC), summing to 3.3 min."]}}